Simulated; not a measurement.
{"formula": "UVSe3", "space_group": "Pnma", "property": "effective masses", "method": {"name": "r²SCAN without spin–orbit coupling or phonons, as the bare bands' conductivity masses, averaged over each edge's carriers at 300 K", "program": "The DFT code and BoltzTraP2 26.3.1"}, "notes": ["A carrier's mass is the harmonic mean over directions.", "The distance to the next band is the least at one k-point, among the states within 0.1 eV of the edge.", "A density-of-states mass is that of one band with both spins which would hold as many carriers.", "The moments are held in their order, which a real crystal may have lost at 300 K. Another order, even of nearly the same energy, can halve or double a heavy mass.", "In reality an actinide's 5f bands are much changed by spin–orbit coupling and by correlation, which are left out, so the figures for any edge that is made of them are only a rough guide.", "Coordinates of k are in the reciprocal axes of the conventional cell.", "The remaining notes are on the crystal's structure and ground state.", "A partly filled 5f shell has several states in r²SCAN, and a calculation can end in one that is up to 0.1 eV per atom above the lowest, with another gap and another ranking of the magnetic orders.", "The ground state's moments on uranium are the spins alone, without the orbital moments that spin–orbit coupling brings. The real moments on uranium, and their order, may be quite different, or they may vanish.", "r²SCAN puts the filled 5f levels of uranium too high and the empty ones too low, so the real gap may be much wider than r²SCAN's.", "r²SCAN can choose the wrong magnetic order, or give one to a crystal that really has none."], "caution": "Some of these results are doubtful; see the notes after them.", "structure": {"cell": {"a": 7.319, "b": 9.52, "c": 6.495}, "sites": [["U", "4c", 0.1188, 0.25, 0.4462], ["V", "4a", 0, 0, 0], ["Se", "4c", 0.4622, 0.25, 0.6447], ["Se", "8d", 0.1805, 0.5622, 0.6642]], "relaxed_in": "r²SCAN", "starting_structure": "a calculated one from the Materials Project"}, "values": {"electron_mass_mₑ": 3.7, "electron_masses_by_direction_mₑ": {"along c": 2.0, "along a": 6.0, "along b": 7.0}, "electron_density_of_states_mass_mₑ": 2.8, "effective_density_of_conduction_states_at_300_K_per_cm3": 1.2e+20, "conduction_bottom_at": "Γ", "distance_to_the_next_conduction_band_of_its_spin_eV": 0.0, "distance_to_the_conduction_bottom_of_the_other_spin_eV": 0.86, "hole_mass_mₑ": 2.1, "hole_masses_by_direction_mₑ": {"along c": 2.0, "along a": 2.0, "along b": 2.2}, "hole_density_of_states_mass_mₑ": 2.4, "effective_density_of_valence_states_at_300_K_per_cm3": 9.1e+19, "valence_top_at": "near k = (0.14, 0.28, 0)", "distance_to_the_next_valence_band_of_its_spin_eV": 0.0, "distance_to_the_valence_top_of_the_other_spin_eV": 0.53}, "ground_state": {"method": "r²SCAN", "program": "dft", "energy_above_hull_meV_per_atom": 0, "magnetic_order": "ferromagnetic"}, "notes_on_the_results": {"notes": ["Those differ slightly, which adds to the error of any difference between the runs, and can by itself fail a check.", "The gap of these bands, 0.20 eV, is well under HSE06's, 1.17, so their edges may be other states than the real ones, or have other shapes.", "The real crystal may be a metal, without these band edges.", "The remaining notes are on the crystal's structure and ground state.", "The ground state's band edges weren't searched for again with spin–orbit coupling, so its gap with that may be too wide."], "on_the_method": {"known_error": "We have no test on magnets or on bands as narrow as its electrons', whose masses depend strongly on the functional, and whose real carriers often hop as small polarons."}}, "run_times": {"this_property": ["r²SCAN single point with band energies, 2 runs (20 atoms, 90 k-points, spin-polarised): 30 s (bands at 1 k-point) and 42 s (bands at 30 k-points) on 16 vCPUs (AMD EPYC).", "r²SCAN single point with band energies, 7 runs (20 atoms, 90 k-points, spin-polarised): from 1.7 min (bands at 1 k-point) to 6.2 min (bands at 248 k-points) on 16 vCPUs (AMD EPYC), summing to 24 min.", "BoltzTraP2, band interpolation and Boltzmann transport (20 atoms, 17 bands, 487 irreducible k-points): 13 s on 4 vCPUs (AMD EPYC).", "Together these used 6.7 vCPU-hours."]}}